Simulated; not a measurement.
{"material": "amorphous B₄₃Al₂₇Si₂₃P₇ oxide", "family": "silicate glasses and oxynitrides", "design": {"base": "B", "second": "Al", "second_percent": 27, "third": "Si", "third_percent": 23, "fourth": "P", "fourth_percent": 7, "nitrogen": 0}, "nominal_atomic_percent": {"Al": 10.06, "B": 16.01, "O": 62.76, "P": 2.61, "Si": 8.57}, "method": "One cell of this glass, which learned potentials quenched from the melt and DFT then relaxed. One cell's values scatter about the glass's. Springs kept the hot anions from pairing. So fast a quench leaves more disorder than a real glass has, and the composition may really crystallise or unmix. VASP then calculated the cells in r²SCAN+rVV10 at one k-point, without spin. A cell counts as relaxed if no force is over 0.15 eV/Å. A learned potential proposes how the ions follow a strain or a field, and directions in which it slides are pinned. That can leave one cell's modulus a fifth too high. The moduli are Voigt's averages, an upper bound. Neighbours are counted within 1.32 times the cation's usual distance to its three nearest anions, and their means are over the cations. The mean bond length averages each kind of bond's median. The formation energy is from the elements' crystals and molecules, whose runs had their own cutoff and k-meshes, with no correction. The electrons' responses are plain r²SCAN's. The spectrum is of independent electrons on a finer mesh, with the empty bands raised by HSE06's shift. Tauc's line is fitted where α is 30,000 to 200,000 per cm, and no gap is given where it ends well below the cells' lowest transitions. The index is at 633 nm, from ε∞ in a finite field, with that spectrum's dispersion.", "check_against_measurements": {"summary": "Against measurements on dense films and bulk glasses of oxides and oxynitrides, this method's mean error, and its root-mean-square error in a change, were: density 1% low and 5% (45 cases); Young's modulus 18% low and 21% (29 cases); index 1% high and 3% (34 cases); dielectric constant κ 3% low and 37% (76 cases); Tauc gap 13% low and 23% (31 cases, and 1 with no value). Over amorphous materials of all sorts, they were 1% high and 2% for 50 bond lengths, and 1% high and 13% for 53 coordination numbers. No formation energy or thermal conductivity was compared.", "properties": {"density": {"bar": "met", "least_change_taken_as_resolved": "12%"}, "Young's modulus": {"bar": "missed, with an error in a change of 21% (23% among films), against a bar of 11% and 64% for predicting no change", "least_change_taken_as_resolved": "26%"}, "refractive index": {"bar": "missed, with an error in a change of 4.1% among films, against a bar of 3.5% and 19% for predicting no change", "least_change_taken_as_resolved": "7%"}, "dielectric constant κ": {"bar": "missed, with an error in a change of 37% (45% among films), against a bar of 15% and 90% for predicting no change", "least_change_taken_as_resolved": "57%"}, "Tauc gap": {"bar": "missed, with an error in a change of 23%, against a bar of 9% and 39% for predicting no change", "least_change_taken_as_resolved": "26%"}, "mean bond length": {"bar": "missed, with an error in a change of 2.7% among films, against a bar of 2% and 22% for predicting no change", "least_change_taken_as_resolved": "4%"}, "mean coordination number": {"bar": "missed, with an error in a change of 13% (15% among films), against a bar of 10% and 69% for predicting no change", "least_change_taken_as_resolved": "17%"}}}, "atoms_in_the_cell": {"Al": 10, "B": 15, "O": 61, "P": 3, "Si": 8}, "density_g_per_cm3": 2.229, "youngs_modulus_gpa": 42.159, "mean_coordination": 3.667, "mean_bond_length_angstrom": 1.574, "formation_energy_ev_per_atom": -2.772, "bulk_modulus_gpa": 29.241, "shear_modulus_gpa": 16.734, "failures": [], "structure_from_the_learned_potential": {"cubic_cell_side_angstrom": 10.929, "positions_angstrom": {"Al": [[5.009, 5.518, 5.391], [7.648, 6.909, 4.684], [8.237, 8.598, 8.929], [5.367, 10.88, 3.175], [4.94, 8.159, 9.737], [6.795, 6.428, 8.054], [3.757, 0.74, 10.432], [5.805, 5.513, 2.394], [2.234, 4.474, 8.277], [10.081, 10.923, 9.362]], "B": [[9.862, 4.555, 1.349], [0.901, 0.895, 0.218], [1.836, 3.419, 3.68], [4.879, 9.208, 5.499], [4.386, 7.602, 7.086], [0.97, 7.288, 4.035], [8.77, 2.218, 8.169], [3.262, 0.458, 7.584], [8.452, 2.586, 1.581], [1.401, 9.755, 7.978], [6.654, 7.851, 1.469], [4.885, 9.652, 0.75], [9.858, 6.376, 3.035], [7.86, 9.766, 2.52], [9.057, 6.629, 7.192]], "O": [[7.734, 0.193, 5.653], [9.208, 3.187, 9.047], [5.426, 4.344, 0.357], [0.748, 10.481, 8.891], [1.186, 1.523, 5.791], [10.791, 1.527, 10.351], [5.801, 3.673, 2.614], [9.214, 0.96, 8.212], [3.683, 4.395, 9.194], [4.789, 9.786, 4.346], [4.814, 1.787, 0.435], [5.234, 6.449, 6.909], [7.412, 8.458, 2.402], [4.511, 6.606, 10.363], [7.726, 8.686, 4.972], [10.911, 0.418, 3.659], [4.09, 5.963, 2.312], [0.912, 3.625, 8.995], [4.334, 9.864, 10.422], [6.273, 5.103, 8.98], [4.493, 10.357, 1.775], [1.352, 7.423, 5.307], [2.176, 1.127, 0.092], [5.257, 3.817, 5.261], [7.067, 10.789, 2.811], [7.33, 2.504, 4.506], [1.777, 5.996, 7.545], [9.206, 9.89, 2.32], [10.266, 6.618, 6.64], [6.691, 6.529, 1.353], [0.925, 8.518, 7.626], [3.38, 5.675, 4.728], [2.163, 4.493, 2.902], [4.084, 8.177, 5.865], [7.867, 6.384, 6.454], [9.071, 9.658, 9.944], [7.267, 2.273, 0.989], [0.559, 2.987, 3.707], [7.879, 2.539, 7.142], [9.354, 1.628, 1.922], [0.355, 0.005, 1.113], [10.542, 4.052, 0.277], [5.822, 8.621, 0.624], [10.326, 5.695, 1.935], [5.013, 1.539, 3.723], [2.497, 10.298, 7.326], [1.972, 6.965, 3.081], [6.574, 8.001, 8.979], [6.114, 6.16, 4.14], [2.479, 3.474, 6.788], [10.643, 7.385, 3.584], [8.285, 9.344, 7.301], [3.562, 1.231, 6.356], [4.044, 8.132, 8.226], [3.762, 0.937, 8.699], [8.749, 3.904, 1.817], [9.656, 2.006, 5.367], [8.714, 6.086, 3.645], [8.725, 6.885, 8.498], [2.812, 2.792, 4.445], [5.927, 9.572, 6.448]], "P": [[2.551, 2.278, 5.91], [7.44, 9.672, 6.103], [2.959, 5.806, 3.281]], "Si": [[0.067, 1.697, 4.604], [8.104, 1.807, 5.719], [4.928, 5.137, 9.886], [10.138, 0.246, 2.223], [10.626, 3.157, 9.865], [0.903, 7.117, 6.848], [5.772, 2.907, 0.985], [5.796, 2.848, 4.117]]}}, "structure_relaxed_by_dft": {"cubic_cell_side_angstrom": 10.872, "positions_angstrom": {"Al": [[4.988, 5.426, 5.345], [7.624, 6.762, 4.668], [8.228, 8.458, 8.906], [5.443, 10.74, 3.152], [4.932, 8.113, 9.693], [6.736, 6.32, 8.018], [3.821, 0.703, 10.227], [5.752, 5.409, 2.276], [2.226, 4.43, 8.257], [9.853, 0.007, 9.266]], "B": [[9.766, 4.638, 1.216], [0.944, 1.001, 0.139], [1.712, 3.513, 3.807], [4.908, 9.043, 5.43], [4.334, 7.515, 7.058], [0.963, 7.323, 3.98], [8.403, 2.216, 8.256], [3.333, 0.392, 7.456], [8.396, 2.679, 1.554], [1.259, 9.765, 7.778], [6.769, 7.822, 1.427], [4.937, 9.621, 0.739], [9.817, 6.41, 2.945], [8.029, 9.758, 2.383], [9.013, 6.474, 7.163]], "O": [[7.696, 0.126, 5.651], [9.064, 3.214, 8.95], [5.414, 4.365, 0.474], [0.411, 10.616, 8.364], [1.188, 1.657, 5.975], [10.667, 1.505, 10.245], [5.752, 3.562, 2.625], [8.614, 0.925, 8.508], [3.571, 4.38, 9.332], [4.948, 9.506, 4.217], [4.769, 1.804, 0.344], [5.203, 6.37, 6.86], [7.727, 8.426, 2.157], [4.497, 6.604, 10.41], [7.719, 8.549, 4.939], [10.817, 0.61, 3.832], [4.04, 5.849, 2.28], [0.837, 3.569, 8.824], [4.38, 9.797, 10.341], [6.174, 5.031, 8.985], [4.523, 10.351, 1.74], [1.305, 7.414, 5.269], [2.161, 1.034, 10.544], [5.22, 3.722, 5.256], [7.129, 10.672, 2.744], [7.335, 2.443, 4.494], [1.803, 5.931, 7.469], [9.364, 10.029, 2.229], [10.223, 6.502, 6.618], [6.71, 6.499, 1.389], [0.908, 8.446, 7.611], [3.365, 5.642, 4.703], [2.021, 4.536, 2.953], [4.023, 8.113, 5.848], [7.82, 6.218, 6.423], [9.1, 9.482, 9.931], [7.232, 2.236, 0.982], [0.419, 3.191, 4.024], [7.563, 2.51, 7.17], [9.346, 1.833, 2.02], [0.602, 0.441, 1.333], [10.477, 4.056, 0.198], [5.874, 8.597, 0.646], [10.234, 5.786, 1.785], [5.029, 1.413, 3.775], [2.475, 10.231, 7.304], [2.009, 7.001, 3.064], [6.545, 7.906, 8.927], [6.095, 6.04, 4.083], [2.732, 3.443, 6.842], [10.599, 7.44, 3.475], [8.28, 9.205, 7.269], [3.571, 1.149, 6.196], [4.003, 8.018, 8.212], [3.994, 0.839, 8.501], [8.606, 4.03, 1.64], [9.563, 1.991, 5.705], [8.758, 6.018, 3.652], [8.663, 6.738, 8.467], [2.74, 2.812, 4.442], [5.921, 9.421, 6.411]], "P": [[2.61, 2.289, 5.92], [7.433, 9.534, 6.071], [2.923, 5.792, 3.265]], "Si": [[0.007, 1.83, 4.858], [7.975, 1.762, 5.797], [4.859, 5.124, 9.929], [10.203, 0.502, 2.324], [10.499, 3.144, 9.732], [0.9, 7.058, 6.809], [5.734, 2.859, 0.997], [5.78, 2.755, 4.122]]}}, "run_times": ["melt and quench on the learned potential PET-MAD-S 1.6 (with VASP's single points, to correct its pressure), 6 runs (97 to 102 atoms): 4,190 to 7,507 s each on 4 vCPUs (AMD EPYC).", "r²SCAN+rVV10 relaxation in VASP, 6 runs (97 to 102 atoms): 303 to 763 s each on 16 vCPUs (AMD EPYC, Intel Xeon).", "r²SCAN response to a field in VASP, 4 runs (97 to 102 atoms): 1,028 to 1,843 s each on 16 vCPUs (AMD EPYC, Intel Xeon).", "r²SCAN response to a field in VASP (again, by damped steps, as the Born charges had missed their sum rule), 4 runs (97 to 102 atoms): 1,520 to 2,591 s each on 16 vCPUs (AMD EPYC).", "r²SCAN+rVV10 force constants in VASP, 4 runs (97 to 102 atoms): 680 to 844 s each on 16 vCPUs (AMD EPYC).", "r²SCAN+rVV10 elastic constants in VASP, 4 runs (97 to 99 atoms): 855 to 1,152 s each on 16 vCPUs (AMD EPYC).", "HSE06 levels in VASP, 4 runs (97 to 102 atoms): 69 to 139 s each on 16 vCPUs (AMD EPYC, Intel Xeon).", "r²SCAN optical spectrum in VASP, 4 runs (97 to 102 atoms): 273 to 732 s each on 16 vCPUs (AMD EPYC, Intel Xeon).", "r²SCAN+rVV10 elastic constants in VASP, with no result, 2 runs: 1,095 to 1,283 s each on 16 vCPUs (AMD EPYC)."]}